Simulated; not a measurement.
{"formula": "Sc2Hf2O7", "space_group": "C2/m", "property": "electric field gradients and quadrupole couplings", "method": {"name": "r²SCAN", "program": "dft", "known_error": "In our tests on 74 crystals, 83 quadrupole couplings of various elements lay typically 10% from the measured ones, and within 25% four times in five, though small ones can be far off."}, "notes": ["The gradients are for atoms at rest. Vzz is the tensor's principal value of largest size. A coupling is the size of eQVzz/h, for the isotope's tabulated quadrupole moment Q (Stone, IAEA, INDC(NDS)-0833, 2021). A site's number counts its element's sites in the structure's order.", "Spin–orbit coupling is left out, which can move the gradients at and beside Hf. In our tests it moved some heavy elements' by next to nothing, and Bi's in Bi₂Se₃ by over half.", "The remaining notes are on the crystal's structure and ground state.", "The gap in r²SCAN is typically 20 to 30% too narrow, by our tests."], "structure": {"cell": {"a": 6.655, "b": 8.94, "c": 5.448, "beta": 100.46}, "sites": [["Sc", "4g", 0, 0.3106, 0], ["Hf", "4i", 0.2584, 0, 0.3964], ["O", "2c", 0, 0, 0.5], ["O", "4i", 0.443, 0, 0.7411], ["O", "8j", 0.2284, 0.1831, 0.1952]], "relaxed_in": "r²SCAN", "starting_structure": "a calculated one from the Alexandria database"}, "values": {"sites": {"Sc": {"Vzz_1e21_V_per_m2": -3.9, "asymmetry": 0.69, "Vzz_axis": "at 35° to its shortest bond (to O)", "isotope": "45Sc", "quadrupole_coupling_size_MHz": 20.8, "highest_NQR_line_MHz": 4.23}, "Hf": {"Vzz_1e21_V_per_m2": -19.4, "asymmetry": 0.22, "isotope": "177Hf", "quadrupole_coupling_size_MHz": 1578, "highest_NQR_line_MHz": 337}, "O1": {"Vzz_1e21_V_per_m2": -1.8, "asymmetry": 0.41, "isotope": "17O", "quadrupole_coupling_size_MHz": 1.11, "highest_NQR_line_MHz": 0.324}, "O2": {"Vzz_1e21_V_per_m2": -1.79, "asymmetry": 0.63, "isotope": "17O", "quadrupole_coupling_size_MHz": 1.11, "highest_NQR_line_MHz": 0.312}, "O3": {"Vzz_1e21_V_per_m2": -1.16, "asymmetry": 0.43, "isotope": "17O", "quadrupole_coupling_size_MHz": 0.72, "highest_NQR_line_MHz": 0.209}}}, "ground_state": {"method": "r²SCAN", "program": "dft", "energy_above_hull_meV_per_atom": 169, "magnetic_order": "none"}, "run_times": {"this_property": ["r²SCAN single point with electric field gradients (11 atoms, 288 k-points): 20 s on 4 vCPUs (AMD EPYC)."]}}